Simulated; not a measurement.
{"formula": "MgCuZn4", "space_group": "Pmma", "property": "relaxed structure and formation energy", "method": {"name": "r²SCAN", "program": "dft", "known_error": "On alloys and other crystals with few anions or none in our tests, it missed measured formation enthalpies by 0.05 eV per atom and volumes by 1.5% on average. Its competing phases and elements may have used any of our builds. Put on one zero, their energies agreed within 0.13 meV per atom in nine of ten, but about one magnetic run in fifty ended in another state."}, "notes": ["A learned potential took the relaxation's first steps, and DFT finished it. No distortion of lower symmetry was looked for, except any that an order of spins or orbitals brings, so the crystal may be unstable against one.", "The hull is built from a list of measured and predicted phases of these elements, in the same method. Most of those were relaxed by a learned potential and then loosely by DFT, which in a few left the potential's cell as it was.", "In our tests the cohesive energies of 22 transition metals missed by 0.4 eV per atom on average, and a compound carries its elements' errors in proportion.", "The states at the Fermi level are averaged over about 0.1 eV.", "A label such as Zn1 counts that element's sites, in the structure's order.", "The formation energy is relative to hcp Mg, fcc Cu and hcp Zn.", "Our list of phases has no other structure of this formula, so none was compared."], "values": {"formation_energy_eV_per_atom": -0.072, "energy_above_hull_meV_per_atom": 68, "cohesive_energy_eV_per_atom": 1.99, "band_gap_eV": 0.0, "states_at_fermi_level_per_eV_per_atom": 0.25, "unenhanced_sommerfeld_coefficient_mJ_per_K2_per_mol_of_atoms": 0.6, "density_g_per_cm3": 6.61, "volume_Å3_per_atom": 14.63, "magnetic_order": "none", "dimensions_of_bonding": 3, "is_polar": false, "nearest_neighbours_Å": {"Cu–Zn": 2.47, "Mg–Cu": 2.65}, "neighbours": {"Mg": "1 Cu at 2.65 Å, 10 Zn (2 at 2.83 and 8 at 2.90 Å) and 2 Mg at 2.91 Å", "Cu": "8 Zn (2 at 2.47, 4 at 2.56 and 2 at 2.58 Å), 1 Mg at 2.65 Å and 2 Cu at 2.91 Å", "Zn1": "2 Cu at 2.47 Å and 10 Zn (4 at 2.68, 4 at 2.72 and 2 at 2.91 Å) [cuboctahedron]", "Zn2": "2 Cu at 2.58 Å, 8 Zn (4 at 2.68, 2 at 2.74 and 2 at 2.91 Å) and 2 Mg at 2.83 Å [anticuboctahedron]", "Zn3": "2 Cu at 2.56 Å, 6 Zn at 2.67 to 2.91 Å and 4 Mg at 2.90 Å [anticuboctahedron]"}, "lowest_mixture_of_other_formulas": [{"formula": "Cu17Zn35", "space_group": "P1", "share_of_atoms": 0.5, "formation_energy_eV_per_atom": -0.115, "structure_is_from": "the Materials Project"}, {"formula": "MgZn2", "space_group": "P6_3/mmc", "share_of_atoms": 0.481, "formation_energy_eV_per_atom": -0.165, "structure_is_from": "the Materials Project"}, {"formula": "Mg2CuZn3", "space_group": "R-3m", "share_of_atoms": 0.019, "formation_energy_eV_per_atom": -0.198, "structure_is_from": "Alexandria"}], "energy_above_that_mixture_meV_per_atom": 68}, "structure": {"cell": {"a": 8.367, "b": 2.911, "c": 7.208}, "sites": [["Mg", "2e", 0.25, 0, 0.4497], ["Cu", "2e", 0.25, 0, 0.8179], ["Zn", "2a", 0, 0, 0], ["Zn", "2f", 0.25, 0.5, 0.1134], ["Zn", "4j", 0.0269, 0.5, 0.6825]], "relaxed_in": "r²SCAN", "before_relaxation": {"source": "a calculated one from the Alexandria database", "space_group": "Pmma", "cell": {"a": 8.492, "b": 2.96, "c": 7.317}, "sites": [["Mg", "2e", 0.25, 0, 0.4513], ["Cu", "2e", 0.25, 0, 0.8177], ["Zn", "2a", 0, 0, 0], ["Zn", "2f", 0.25, 0.5, 0.1173], ["Zn", "4j", 0.0259, 0.5, 0.683]]}}, "notes_on_the_results": {"notes": ["No lower state came from starting with parallel spins."]}, "run_times": {"relaxation_and_ground_state": ["The learned potential PET-MAD, first guess at the structure, which DFT may not use (12 atoms): 8 s on 4 vCPUs (AMD EPYC).", "r²SCAN single point, 5 runs (12 atoms): from 9 s (192 k-points, light settings) to 31 s (192 k-points, spin-polarised, light settings) on 4 vCPUs (AMD EPYC), summing to 1.7 min.", "r²SCAN relaxation, 2 runs (12 atoms, 5 steps): 12 s (216 k-points) and 16 s (480 k-points) on 16 vCPUs (AMD EPYC).", "r²SCAN single point with band energies (12 atoms, 240 k-points, bands at 232 k-points): 12 s on 16 vCPUs (AMD EPYC).", "Together these used 18 vCPU-minutes."]}}